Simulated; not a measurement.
{"material": "amorphous Si₂N₂O", "defect": "As in place of O", "method": "These results are calculated by density functional theory, in the hybrid HSE06 unless a key names another functional. The film is modelled by 6 periodic cells, with no surface, which were chosen from 32 for a low energy, a wide gap and few dangling bonds. First the learned potential PET-MAD-S 1.6 quenched 1 from the melt at about 60 K/ps, with springs to keep hot anions from pairing; learned NEP potentials quenched 5 from the melt at about 4 K/ps and a chosen density, with springs against gas molecules, and the learned PET-MAD-S 1.6 annealed those. r²SCAN then aged each by keeping whichever of over 100 local disturbances lowered it, and r²SCAN+rVV10 relaxed it to zero stress. Plain r²SCAN then relaxed its atoms once more. Each site is a random O atom of a cell. The film only relaxes about the defect, and isn't melted or annealed with it, so an impurity that was there during growth may be bonded otherwise. Our plane-wave PAW DFT code relaxed each charge at fixed volume and spin, first in r²SCAN (500 eV) from distorted starts and from the neighbouring charges' structures, and then in HSE06 (450 eV) from the best of those, at the k-point (¼, ¼, ¼), with Γ too for the band edges. Spin–orbit coupling and zero-point motion are left out. Charged cells have Kumagai and Oba's correction, and vertical levels that of Gake et al., both in our own code, with the film's dielectric constants from perturbation theory in r²SCAN, at Γ in one to three of its cells.", "known_error": "In our tests, mostly on vacancies, H and main-group guests in oxides and nitrides, a site's thermodynamic level in HSE06 moved by 0.05 eV in VASP at the same structures (root mean square), by 0.2 in a cell four times as large, and by 0.2 with 60% more starts, which moved a mean of six sites by 0.1. Most hardly moved, and a few by 1 eV or more. Those starts moved HSE06's vertical levels by 0.4 eV, and formation energies in both HSE06 and r²SCAN by 0.2, apart from two sites in Si₃N₄. Where we compared them, HSE06's gaps of such cells lay from about 1.5 eV under measured ones (SiO₂ and AlN) to about 1 over (Nb₂O₅), so whether a level near an edge is in a real film's gap isn't settled.", "check_against_measurements": "We found no measured level of an identified defect in an amorphous nitride. In HSE06, eleven vertical levels in amorphous oxides were 0.9 eV from measured absorption, photoemission and detrapping energies (root mean square), which misses our bar of 0.6, though an absorption also has the attraction that these leave out. The error in a change was 1.2 eV, against 2.1 for predicting none. HSE06's thermodynamic levels in two silicate glasses failed against redox potentials in melts: under 80% of pairs were in order, and changes were worse than predicting none. A melt compensates each charge and these cells don't, and the errors follow the defect's charge, by about 1 eV for each unit.", "definitions": "A level is the Fermi level at which two relaxed charges are equal in energy, whatever barrier lies between them. A vertical level keeps the atoms of its first charge, and has no attraction between electron and hole. Each method's edges are its own highest filled and lowest empty levels of the same cell with nothing added. They can be tail states, and they and the film's own traps can lie on the miscoordinated atoms that a fast quench leaves. U is the level at which a charge gains an electron less that at which it loses one. It is given only at sites where every carrier is on or beside the defect, so its mean needn't be the difference of the mean levels. A carrier counts as spread if under about half of it lies in a sphere of 15 atoms' volume. So small a cell can't hold a shallow, hydrogen-like state. A state with no unpaired electron is spin-restricted. Each method has its own state of each charge, which is the lowest that it found, except that one with a spread carrier has to be 0.7 eV lower to count, and one with a carrier trapped elsewhere 0.5 eV. Charges that weren't tried can be lower, as the film itself can trap further carriers. A bond is any contact within 0.45 Å of the covalent radii's sum that no third atom bridges at over 80°. Formation energies have the Fermi level at the method's own valence edge, and exchange atoms with black As and O₂ molecules. They leave out what the glass itself gained, where undoing the defect shows a gain. An atom's spin or share is that in its Voronoi cell.", "charges_tried": ["+1", "0", "−1"], "site": "4 of 6", "place_angstrom": [8.5, 10.62, 9.13], "bonds_of_the_O_that_was_there_in_r2scan": "Si at 1.62, Si at 1.64 Å", "the_host_cells_atoms_by_number_of_bonds_in_r2scan": {"N": {"2": 1, "3": 42, "4": 1}, "O": {"2": 21, "3": 1}, "Si": {"4": 43, "5": 1}}, "structure_before_relaxing_made_from_the_r2scan_host": {"lattice_angstrom": [[10.914, -0.054, 0.13], [-0.053, 10.966, 0.241], [0.13, 0.241, 10.804]], "positions_angstrom": {"N1": [7.07, 7.89, 7.65], "N2": [8.35, 8.56, 3.06], "N3": [9.15, 5.31, 3.82], "N4": [4.66, 2.95, 1.29], "N5": [0.16, 7.31, 9.92], "N6": [0.18, 7.77, 3.77], "N7": [9.4, 1.36, 2.13], "N8": [4.72, 7.59, 9.45], "N9": [7.15, 4.11, 5.3], "N10": [1.96, 6.48, 0.44], "N11": [10.13, 6.5, 1.86], "N12": [2.48, 6.41, 8.42], "N13": [0.32, 10.53, 9.38], "N14": [7.04, 9.57, 5.29], "N15": [10.69, 0.41, 7.08], "N16": [4.58, 2.88, 9.33], "N17": [0.65, 8.8, 1.21], "N18": [1.11, 5.06, 3.79], "N19": [4.57, 0.67, 7.57], "N20": [6.7, 1.43, 5.86], "N21": [6.26, 9.37, 9.93], "N22": [10.74, 10.15, 3.73], "N23": [9.74, 8.45, 8.15], "N24": [2.72, 9.41, 2.91], "N25": [6.81, 4.29, 10.28], "N26": [9.08, 0.67, 4.9], "N27": [0.22, 2.04, 4.36], "N28": [8.83, 8.58, 10.92], "N29": [4.14, 2.86, 6.56], "N30": [2.09, 1.67, 8.58], "N31": [4.63, 4.91, 4.65], "N32": [6.81, 4.12, 2.55], "N33": [9.22, 5.74, 6.67], "N34": [9.28, 2.9, 6.58], "N35": [4.42, 7.42, 1.33], "N36": [1.86, 0.17, 0.3], "N37": [9.03, 4.03, 0.93], "N38": [4.16, 11.0, 5.42], "N39": [3.83, 0.69, 2.48], "N40": [4.1, 5.25, 10.42], "N41": [7.07, 0.14, 3.15], "N42": [5.15, 9.08, 3.41], "N43": [2.75, 3.19, 3.56], "N44": [4.99, 5.14, 7.8], "O45": [4.12, 9.87, 0.55], "O46": [9.26, 8.27, 5.68], "O47": [2.71, 5.19, 6.16], "O48": [7.08, 1.91, 0.96], "O49": [2.2, 10.32, 7.25], "O50": [0.53, 4.55, 7.42], "O51": [0.39, 3.21, 2.02], "O52": [0.66, 7.03, 6.59], "O53": [3.16, 6.91, 3.8], "O54": [2.4, 3.08, 10.89], "O55": [7.64, 10.5, 0.95], "O56": [7.62, 6.35, 1.67], "O57": [9.33, 3.99, 8.99], "O58": [6.92, 3.19, 7.84], "O59": [5.27, 2.46, 3.88], "O60": [7.24, 6.82, 5.12], "O61": [8.61, 6.26, 9.69], "O62": [4.64, 9.01, 7.33], "O63": [10.91, 2.27, 10.65], "O64": [2.31, 8.95, 9.78], "O65": [3.49, 5.1, 2.18], "Si66": [10.14, 1.57, 5.9], "Si67": [4.92, 8.69, 10.79], "Si68": [10.18, 0.81, 3.57], "Si69": [3.12, 10.66, 1.51], "Si70": [9.83, 4.28, 7.47], "Si71": [10.1, 2.67, 1.21], "Si72": [4.06, 10.4, 3.85], "Si73": [8.49, 4.71, 10.17], "Si74": [4.24, 4.56, 6.29], "Si75": [7.34, 8.14, 6.09], "Si76": [5.95, 3.99, 4.05], "Si77": [0.45, 7.12, 0.78], "Si78": [3.76, 2.05, 8.1], "Si79": [3.02, 5.13, 3.75], "Si80": [7.46, 0.29, 4.84], "Si81": [9.49, 7.61, 9.65], "Si82": [1.08, 3.31, 3.5], "Si83": [1.27, 9.93, 10.63], "Si84": [4.96, 1.43, 6.0], "Si85": [6.85, 9.4, 3.58], "Si86": [3.91, 3.59, 10.72], "Si87": [3.82, 10.33, 7.02], "Si88": [7.53, 2.85, 6.39], "Si89": [4.01, 2.37, 2.79], "Si90": [1.83, 7.37, 9.63], "Si91": [4.12, 6.09, 8.93], "Si92": [8.19, 5.49, 5.26], "Si93": [9.91, 10.19, 8.44], "Si94": [7.82, 0.76, 1.75], "Si95": [9.74, 8.76, 4.12], "Si96": [0.96, 9.08, 2.88], "Si97": [5.79, 8.5, 8.45], "Si98": [8.3, 4.97, 2.28], "Si99": [8.69, 7.56, 1.66], "Si100": [5.88, 3.93, 8.82], "Si101": [3.5, 6.02, 0.91], "Si102": [1.57, 5.78, 7.13], "Si103": [6.31, 3.32, 1.07], "Si104": [1.55, 1.88, 10.25], "Si105": [3.93, 7.98, 2.88], "Si106": [10.0, 7.32, 6.88], "Si107": [7.79, 9.88, 10.4], "Si108": [1.26, 0.34, 7.84], "Si109": [10.73, 6.05, 3.49], "As110": [8.5, 10.62, 9.13]}}, "gap_in_hse06_ev": 4.78, "gap_in_r2scan_ev": 3.81, "levels": [{"charges": "+1/0", "above_valence_edge_in_hse06_ev": 1.79, "below_conduction_edge_in_hse06_ev": 2.99, "above_valence_edge_in_r2scan_ev": 0.96}, {"charges": "0/−1", "above_valence_edge_in_hse06_ev": 2.64, "below_conduction_edge_in_hse06_ev": 2.14, "above_valence_edge_in_r2scan_ev": 1.98}], "vertical_levels": [{"from_charge": "+1", "to_charge": "0", "above_valence_edge_in_hse06_ev": 4.22, "below_conduction_edge_in_hse06_ev": 0.56}, {"from_charge": "0", "to_charge": "+1", "above_valence_edge_in_hse06_ev": -0.17, "below_conduction_edge_in_hse06_ev": 4.94, "notes_on_hse06": ["Here it lies within the valence band."]}, {"from_charge": "0", "to_charge": "−1", "above_valence_edge_in_hse06_ev": 3.34, "below_conduction_edge_in_hse06_ev": 1.44}, {"from_charge": "−1", "to_charge": "0", "above_valence_edge_in_hse06_ev": 1.94, "below_conduction_edge_in_hse06_ev": 2.84}], "u_by_charge_in_hse06_ev": {"0": 0.85}, "states_in_hse06": [{"charge": "+1", "unpaired_electrons": 0, "carriers": "on or beside the defect", "lowest_of_the_charges_tried_at_fermi_levels": "below 1.79 eV", "formation_energy_in_r2scan_ev": 5.09, "correction_included_in_hse06_ev": 0.45, "bonds_of_the_added_As": "N at 2.02, Si at 2.28, Si at 2.34 Å", "new_bonds_between_anions": ["N1–As110 at 2.03 Å"], "unpaired_electrons_tried_in_either_method": [0, 2], "starts": {"HSE06": 1, "r²SCAN": 16}, "largest_force_ev_per_angstrom": 0.018, "relaxed_positions_of_atoms_that_moved_over_0.15_angstrom": {"N1": [7.25, 8.68, 7.81], "N15": [10.86, 0.41, 6.95], "N21": [6.17, 9.33, 10.14], "N23": [9.9, 8.33, 8.12], "O45": [3.98, 9.8, 0.56], "O52": [0.74, 6.97, 6.47], "O55": [7.82, 10.55, 0.9], "O60": [7.19, 6.9, 5.53], "Si67": [4.81, 8.63, 10.89], "Si75": [7.51, 8.35, 6.17], "Si93": [10.05, 10.1, 8.2], "Si97": [5.72, 8.64, 8.58], "As110": [7.82, 10.57, 8.26]}}, {"charge": "0", "unpaired_electrons": 1, "carriers": "on or beside the defect", "lowest_of_the_charges_tried_at_fermi_levels": "above 1.79 eV and below 2.64 eV", "formation_energy_in_r2scan_ev": 6.05, "bonds_of_the_added_As": "Si at 2.28, Si at 2.29 Å", "atoms_with_most_spin": [{"atom": "As110", "spin": 0.78}], "unpaired_electrons_tried_in_either_method": [1], "starts": {"HSE06": 1, "r²SCAN": 11}, "largest_force_ev_per_angstrom": 0.012, "relaxed_positions_of_atoms_that_moved_over_0.15_angstrom": {"N15": [10.87, 0.42, 6.97], "O55": [7.45, 10.36, 1.18], "Si107": [7.71, 9.87, 10.55], "As110": [8.12, 11.42, 8.92]}}, {"charge": "−1", "unpaired_electrons": 0, "lowest_of_the_charges_tried_at_fermi_levels": "above 2.64 eV", "formation_energy_in_r2scan_ev": 8.03, "correction_included_in_hse06_ev": 0.09, "bonds_of_the_added_As": "Si at 2.19, Si at 2.23 Å", "unpaired_electrons_tried_in_either_method": [0], "starts": {"HSE06": 1, "r²SCAN": 7}, "largest_force_ev_per_angstrom": 0.013, "relaxed_positions_of_atoms_that_moved_over_0.15_angstrom": {"N15": [10.88, 0.44, 6.98], "N21": [6.25, 9.2, 10.03], "O55": [7.41, 10.34, 1.18], "As110": [8.11, 11.46, 8.92]}}]}